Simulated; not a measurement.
{"formula": "La12ZnSn3", "space_group": "P4/mmm", "property": "plasma frequency and Fermi velocity", "method": {"name": "r²SCAN", "program": "The DFT code and BoltzTraP2 26.3.1", "known_error": "In our tests on 28 metals, its plasma frequencies missed the measured ones by 13% in the median and were mostly too high, most of all in the magnets Fe and FeSn, at 1.7 and 2.6 times the measured."}, "notes": ["BoltzTraP2 interpolated the bands from 5103 irreducible k-points. The sums over the Fermi surface are at 300 K, without spin–orbit coupling. The plasma frequency is Drude's, unscreened. All electrons are taken to have one mean free path λ, which isn't calculated. Correlations that make electrons heavier are left out.", "These are the figures of the magnetic order that is given, and can change much with that order."], "caution": "The crystal's structure or ground state is in some doubt; see the notes after the results.", "values": {"plasma_frequency_eV": 3.15, "rms_fermi_velocity_1e5_m_per_s": 3.06, "resistivity_times_mean_free_path_1e-16_ohm_m2": 16.8, "lowest_plasma_frequency_eV": 2.9, "highest_plasma_frequency_eV": 3.26, "resistivity_times_mean_free_path_along_best_axis_1e-16_ohm_m2": 15.7, "resistivity_times_mean_free_path_along_worst_axis_1e-16_ohm_m2": 19.8, "spin_polarisation_of_current_percent": -1}, "structure": {"cell": {"a": 5.037, "c": 20.036}, "sites": [["La", "1a", 0, 0, 0], ["La", "1b", 0, 0, 0.5], ["La", "2g", 0, 0, 0.2462], ["La", "4i", 0, 0.5, 0.1218], ["La", "4i", 0, 0.5, 0.3739], ["Zn", "1c", 0.5, 0.5, 0], ["Sn", "1d", 0.5, 0.5, 0.5], ["Sn", "2h", 0.5, 0.5, 0.2471]], "relaxed_in": "r²SCAN", "starting_structure": "a calculated one from the Alexandria database"}, "ground_state": {"method": "r²SCAN", "program": "dft", "energy_above_hull_meV_per_atom": 29, "magnetic_order": "ferromagnetic", "kind_of_order_is_decided_in_this_method": false}, "notes_on_the_results": {"notes": ["The plasma frequency is 3.26 eV in the ab plane and 2.90 along c, with a root mean square of 3.15.", "The resistivity times λ is 15.7 × 10⁻¹⁶ Ω m² in the ab plane and 19.8 along c, with a harmonic mean of 16.8.", "The mean plasma frequency is 2.21 eV for the majority spin and 2.23 eV for the minority spin, which add in squares. In these sums the two spins have 0.66 and 0.63 states per eV and atom, with root-mean-square velocities of 3.01 and 3.11 × 10⁵ m/s. With one relaxation time, the current's spin polarisation is 1%, in favour of the minority spin.", "The remaining notes are on the crystal's structure and ground state.", "The magnetic order is undecided, since the lowest states are too close to rank with confidence. DFT often gives a metal weak moments that the real one lacks, so this one's may not be real."]}, "run_times": {"this_property": ["r²SCAN single point with band energies, 23 runs (16 atoms, 484 k-points, spin-polarised): from 81 s (bands at 30 k-points) to 9.8 min (bands at 320 k-points) on 16 vCPUs, summing to 1.9 h.", "BoltzTraP2, band interpolation and Boltzmann transport, 6 runs (16 atoms): from 4 s (30 bands, 57 irreducible k-points) to 35 s (31 bands, 1,890 irreducible k-points) on 4 vCPUs (AMD EPYC), summing to 69 s.", "BoltzTraP2, band interpolation and Boltzmann transport (16 atoms, 31 bands, 5,103 irreducible k-points): 2.4 min on 32 vCPUs (Intel Xeon).", "Together these used 31 vCPU-hours."]}}